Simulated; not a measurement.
{"formula": "NaGaSiS4", "space_group": "Cmcm", "property": "band gap", "method": {"name": "HSE06, without phonons or spin–orbit coupling, but for the values that name the coupling", "program": "dft", "known_error": "In our tests on 150 semiconductors to which it gave 1 to 4 eV, HSE06 missed the measured gap by 0.3 eV on average, and was up to about 1 eV too narrow in ionic ones."}, "notes": ["Coordinates of k are in the reciprocal axes of the conventional cell."], "structure": {"cell": {"a": 7.732, "b": 11.374, "c": 7.089}, "sites": [["Na", "4a", 0, 0, 0], ["Ga", "4c", 0, 0.3692, 0.25], ["Si", "4c", 0, 0.6325, 0.25], ["S", "8f", 0, 0.2523, 0.5124], ["S", "8g", 0.2112, 0.5111, 0.25]], "relaxed_in": "r²SCAN", "starting_structure": "a calculated one from the Alexandria database"}, "values": {"band_gap_eV": 2.97, "gap_type": "indirect", "valence_top_at": "zone-boundary point k = (0, 1, 0)", "conduction_bottom_at": "Γ", "least_direct_gap_eV": 3.01, "least_direct_gap_at": "Γ", "band_gap_with_spin_orbit_eV": 2.97}, "ground_state": {"method": "r²SCAN", "program": "dft", "energy_above_hull_meV_per_atom": 40, "band_gap_eV": 2.28, "magnetic_order": "none"}, "notes_on_the_results": {"notes": ["Spin–orbit coupling doesn't change the gap in r²SCAN on this structure, and so is taken not to change HSE06's."]}, "run_times": {"this_property": ["HSE06 single point with band energies (14 atoms, 36 k-points, bands at 3 k-points): 22 s on 16 vCPUs (Intel Xeon).", "r²SCAN+SOC single point with band energies (14 atoms, 36 k-points, with a search for the band edges over many further k-points): 9 s on 16 vCPUs (Intel Xeon).", "Together these used 8.3 vCPU-minutes.", "Of these, the runs added for a study of the band edges with spin–orbit coupling (methods run: r²SCAN+SOC) used 2.4 vCPU-minutes.", "A calculation may also rest on runs that weren't added for it."]}}